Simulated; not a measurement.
{"formula": "CaMnF6", "space_group": "Fm-3m", "property": "surface energy and band edges", "of": {"face": "(1 0 0)", "termination": "F, with CaMnF4 at 1.80 Å beneath it as cut"}, "method": {"name": "r²SCAN+U (U = 1.7 eV on Mn) on a slab, with HSE06 for the band edges that are marked so", "program": "dft", "known_error": "Magnets with a gap are untested, and on ten faces of other crystals ionisation energies were on average 0.8 eV too low in r²SCAN and 0.4 eV off in HSE06, and up to 1.7 and 1.1 too low. No slab in those tests had a U."}, "notes": ["The slab was started in the crystal's magnetic order, and no other was tried at the face.", "The band edges are the crystal's own, and leave out the face's states in the gap.", "The moments are sizes, for each element's outermost atoms, however deep those lie. Each is within a sphere whose radius is about 0.4 of its atom's shortest bond, so a change in that bond at the face changes the value by that alone.", "The cut breaks 6.1 Ca–F (2.24 Å) bonds per nm², for the two new faces together.", "With a U, the d or f electrons at a face may have several states, and no other was sought.", "The slab is bare and stoichiometric. A learned potential (PET-OMat) chose its cut and starting positions, from which r²SCAN+U relaxed it, with its middle held. A reconstruction may have been missed.", "The remaining notes are on the crystal's structure and ground state.", "In our tests on five chlorides and bromides, the gap in r²SCAN with a U was up to 1.5 eV too narrow. We have tested no fluoride, whose gap may be several eV too narrow.", "r²SCAN+U can choose the wrong magnetic order, or give one to a crystal that really has none."], "caution": "The crystal's structure or ground state is in some doubt; see the notes after the results.", "structure": {"cell": {"a": 8.097}, "sites": [["Ca", "4a", 0, 0, 0], ["Mn", "4b", 0.5, 0.5, 0.5], ["F", "24e", 0.277, 0, 0]], "relaxed_in": "r²SCAN+U (U = 1.7 eV on Mn)", "starting_structure": "a calculated one from the Alexandria database", "slab": {"atoms": 48, "thickness_A": 24.3, "surface_cell": {"a": 5.73, "b": 5.73, "gamma": 90.0}}}, "values": {"surface_energy_J_per_m2": 0.33, "ionisation_energy_eV": 9.69, "electron_affinity_eV": 5.83, "ionisation_energy_hse06_eV": 10.94, "electron_affinity_hse06_eV": 5.44, "gap_at_face_eV": 3.45, "filled_surface_states_above_valence_top_eV": 0.41, "tensile_surface_stress_averaged_over_directions_N_per_m": 0.6, "outer_atoms_move_out_from_slab_middle_A": {"F": 0.02}, "moment_within_spheres_of_topmost_atoms_μB": {"Mn": 2.42}, "their_moment_within_spheres_in_the_crystal_μB": {"Mn": 2.48}}, "ground_state": {"method": "r²SCAN+U", "program": "dft", "energy_above_hull_meV_per_atom": 12, "magnetic_order": "antiferromagnetic"}, "notes_on_the_results": {"notes": ["The remaining notes are on the crystal's structure and ground state.", "The crystal lies 12 meV per atom above another structure of this formula, one from the Materials Project in space group R-3."]}, "run_times": {"this_property": ["The learned potential PET-OMat, first guess at the structure, which DFT may not use (16 atoms): 14 s on 4 vCPUs (AMD EPYC).", "The learned potential PET-OMat, screening and relaxations of candidate slabs, 3 runs (at most 96 atoms): from 3.9 min (1 face) to 5.7 min (7 faces) on 16 vCPUs, summing to 15 min.", "r²SCAN+U relaxation in a fixed cell, 6 runs (spin-polarised, cell with vacuum): from 12 s (32 atoms, 9 k-points, 4 steps) to 5.0 min (128 atoms, 4 k-points, 13 steps) on 16 vCPUs (AMD EPYC), summing to 9.9 min.", "r²SCAN+U single point, 8 runs (spin-polarised, cell with vacuum): from 12 s (32 atoms, 16 k-points) to 2.0 min (128 atoms, 6 k-points) on 16 vCPUs (AMD EPYC), summing to 6.7 min.", "r²SCAN+U single point, 4 runs (spin-polarised): from 6 s (16 atoms, 48 k-points) to 24 s (32 atoms, 9 k-points, cell with vacuum) on 4 vCPUs (AMD EPYC), summing to 50 s.", "r²SCAN+U single point with band energies, 3 runs (spin-polarised, cell with vacuum): from 80 s (48 atoms, 16 k-points, bands at 17 k-points) to 5.1 min (128 atoms, 6 k-points, bands at 14 k-points) on 16 vCPUs, summing to 8.8 min.", "r²SCAN+U single point with band energies (16 atoms, 32 k-points, bands at 1 k-point, spin-polarised): 5 s on 4 vCPUs (AMD EPYC).", "HSE06 single point with band energies (16 atoms, 32 k-points, bands at 2 k-points, spin-polarised): 48 s on 16 vCPUs (Intel Xeon).", "HSE06 single point, 3 runs (spin-polarised, cell with vacuum): from 1.7 min (32 atoms, 9 k-points) to 3.8 min (80 atoms, 4 k-points) on 16 vCPUs, summing to 7.4 min.", "Together these used 13 vCPU-hours.", "These runs were for 3 cuts of its faces together."]}}